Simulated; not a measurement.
{"formula": "Sr3Ga2SnSi", "space_group": "Imm2", "property": "orbital make-up of the electronic states", "method": {"name": "r²SCAN, with Löwdin's projections of the states", "program": "our DFT code", "known_error": "In our tests on 61 crystals, our DFT code and VASP agreed within 0.05 eV on a centre and 1 point on a share nine times in ten, but another choice of orbitals often changes a share by 10 to 60% of itself, and typically moves a centre by 0.1 eV, or by 0.3 for an early metal's d and 0.7 for a metal's p."}, "notes": ["Our DFT code projects the states on free atoms' orbitals, made orthogonal by Löwdin's method, and our own script averages over energy, so counts and shares are approximate.", "A shell's centre is the mean energy of the middle 80% of its filled states, over all its element's atoms, and its marks are the means around their 10% and 90% points. Its count includes its share of the bonds, so a formally empty shell has one too.", "Energies are from the Fermi level, and states are counted down to −17 eV. A shell may have gaps between its marks, so its centre is a mean and needn't be a level. Weight in a distant band can pull a mark far out, and the centre too.", "Densities of states are of both spins, and are converged to about 5%, except beside narrow peaks and in dips. Those at the Fermi level are averaged over about 0.1 eV, so beside a steep edge they take in its tail.", "The rest of the states lies in shells that aren't named, such as most elements' outer s, or in no orbital, as between the atoms. Most metals' empty p shells aren't projected on, so their neighbours' counts and shares take in part of that weight.", "The empty d shell of Sr is projected on for the shares, and not for the counts.", "The d shell of Sr is wide enough to take in part of the neighbours' states, so its weight at the Fermi level can be too high.", "These states are calculated without spin–orbit coupling, which would split Sn 5p."], "values": {"filled_shells": {"Ga 4s": {"electrons_per_atom": 1.2, "centre_eV": -6.91, "lower_mark_eV": -9.2, "upper_mark_eV": -3.4}, "Ga 4p": {"electrons_per_atom": 2.6, "centre_eV": -2.75, "lower_mark_eV": -7.4, "upper_mark_eV": -0.7}, "Sn 5s": {"electrons_per_atom": 1.4, "centre_eV": -7.4, "lower_mark_eV": -9.0, "upper_mark_eV": -4.0}, "Sn 5p": {"electrons_per_atom": 3.6, "centre_eV": -2.01, "lower_mark_eV": -4.7, "upper_mark_eV": -0.8}, "Si 3p": {"electrons_per_atom": 3.6, "centre_eV": -2.06, "lower_mark_eV": -4.7, "upper_mark_eV": -0.9}}, "states_at_the_fermi_level_per_eV_per_atom": 0.28, "mean_states_per_eV_per_atom_in_ranges_from_the_fermi_level": {"−1.5 to 0 eV": 0.47, "−0.3 to 0 eV": 0.25, "0 to 0.3 eV": 0.28, "0 to 1.5 eV": 0.49}, "shares_at_the_fermi_level_percent": {"Sr 4d": 54, "Ga 4p": 21, "Si 3p": 8, "Sn 5p": 8, "Ga 4s": 5, "the rest": 5}, "states_at_the_fermi_level_per_eV_per_atom_of_its_element": {"Sr 4d": 0.35, "Ga 4s": 0.044, "Ga 4p": 0.21, "Sn 5s": 0.003, "Sn 5p": 0.15, "Si 3p": 0.15}}, "structure": {"cell": {"a": 4.312, "b": 4.869, "c": 19.314}, "sites": [["Sr", "2a", 0, 0, 0], ["Sr", "2a", 0, 0, 0.3647], ["Sr", "2b", 0, 0.5, 0.6766], ["Ga", "2b", 0, 0.5, 0.1123], ["Ga", "2b", 0, 0.5, 0.2381], ["Sn", "2a", 0, 0, 0.8192], ["Si", "2a", 0, 0, 0.5421]], "relaxed_in": "r²SCAN", "starting_structure": "a calculated one from the Open Quantum Materials Database"}, "ground_state": {"method": "r²SCAN", "program": "our DFT code", "energy_above_hull_meV_per_atom": 23, "magnetic_order": "none"}, "notes_on_the_results": {"notes": ["Within 1.5 eV of the Fermi level the density of states, per eV and atom and averaged over about 0.1 eV, is highest (0.79) at −1.25 eV. It stays above half of that from −2.83 to −0.73 eV, which reaches beyond those 1.5 eV. Within 1.5 eV of the Fermi level it is lowest (0.20) at −0.35 eV."]}, "run_times": {"this_property": ["Our DFT code, r²SCAN single point with density of states, 2 runs (7 atoms, 9×9×9 k-mesh, 16×16×16 k-mesh for the density of states): 72 to 75 s each on 16 vCPUs (AMD EPYC).", "Of these, the runs added for the analysis of the shells (methods run: r²SCAN) used 19 vCPU-minutes.", "Of these, the runs added for the analysis of the Fermi level (methods run: r²SCAN) used 20 vCPU-minutes.", "A calculation may also rest on runs that weren't added for it."]}}